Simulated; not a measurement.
{"formula": "TmCu4Al8", "space_group": "I4/mmm", "property": "relaxed structure and formation energy", "method": {"name": "r²SCAN", "program": "our DFT code", "known_error": "On compounds of trivalent lanthanides with 4f in the core in our tests, it missed measured volumes by 1.5% and five formation enthalpies by 0.1 eV per atom on average. Its competing phases and elements may have used one too. Put on one zero, their energies agreed within 0.13 meV per atom in nine of ten, but about one magnetic run in fifty ended in another state."}, "notes": ["A learned potential took the relaxation's first steps, and DFT finished it. No distortion of lower symmetry was looked for, except any that an order of spins or orbitals brings, so the crystal may be unstable against one.", "The hull is built from a list of measured and predicted phases of these elements, in the same method. Most of those were relaxed by a learned potential and then loosely by DFT, which in a few left the potential's cell as it was.", "The states at the Fermi level are averaged over about 0.1 eV.", "A label such as Al1 counts that element's sites, in the structure's order.", "The formation energy is relative to hcp Tm (taken without spin, though weak 5d moments would lower it by about 25 meV per atom), fcc Cu and fcc Al.", "Our list of phases has no other structure of this formula, so none was compared.", "Tm is calculated as trivalent, with its 4f electrons held in the core, so their moment and levels are left out. Its PAW file is pslibrary's, regenerated with an added f projector that was set by agreement with VASP.", "Holding 4f in the core leaves false steps in formation energy from one lanthanide to the next. The energy above the hull mostly cancels these steps. A frozen 4f shell overstates the lanthanides' contraction. In our r²SCAN tests against measured cells, insulators' volumes were typically 2% too large with Pr or Nd and 1 to 2% too small with Dy to Tm, against 0.5% too large with Y, La or Lu."], "values": {"formation_energy_eV_per_atom": -0.333, "energy_above_hull_meV_per_atom": 0, "band_gap_eV": 0.0, "states_at_fermi_level_per_eV_per_atom": 0.25, "unenhanced_sommerfeld_coefficient_mJ_per_K2_per_mol_of_atoms": 0.6, "density_g_per_cm3": 5.5, "volume_Å3_per_atom": 14.83, "magnetic_order_without_4f_moments": "none", "dimensions_of_bonding": 3, "is_polar": false, "nearest_neighbours_Å": {"Cu–Al": 2.54, "Cu–Cu": 2.54, "Al–Al": 2.65, "Tm–Al": 3.03}, "neighbours": {"Tm": "12 Al (4 at 3.03 and 8 at 3.17 Å) and 8 Cu at 3.33 Å", "Cu": "2 Cu at 2.54 Å, 8 Al (4 at 2.54 and 4 at 2.66 Å) and 2 Tm at 3.33 Å [icosahedron]", "Al1": "9 Al (5 at 2.65 to 2.79 and 4 at 3.15 Å), 4 Cu at 2.66 Å and 1 Tm at 3.03 Å", "Al2": "4 Cu at 2.54 Å, 6 Al (2 at 2.69, 2 at 2.78 and 2 at 2.79 Å) and 2 Tm at 3.17 Å [distorted icosahedron]"}, "lowest_mixture_of_other_formulas": [{"formula": "TmCu5Al7", "space_group": "Imm2", "share_of_atoms": 0.5, "formation_energy_eV_per_atom": -0.373, "structure_is_by_analogy": true}, {"formula": "CuAl2", "space_group": "Fm-3m", "share_of_atoms": 0.346, "formation_energy_eV_per_atom": -0.211, "structure_is_from": "the Materials Project"}, {"formula": "TmAl3", "space_group": "Pm-3m", "share_of_atoms": 0.154, "formation_energy_eV_per_atom": -0.455, "structure_is_from": "the Materials Project"}], "energy_above_that_mixture_meV_per_atom": -4}, "structure": {"cell": {"a": 8.72, "c": 5.073}, "sites": [["Tm", "2a", 0, 0, 0], ["Cu", "8f", 0.25, 0.25, 0.25], ["Al", "8i", 0.3478, 0, 0], ["Al", "8j", 0.2817, 0.5, 0]], "relaxed_in": "r²SCAN", "before_relaxation": {"source": "a calculated one from the Materials Project", "space_group": "I4/mmm", "cell": {"a": 8.709, "c": 5.072}, "sites": [["Tm", "2a", 0, 0, 0], ["Cu", "8f", 0.25, 0.25, 0.25], ["Al", "8i", 0.3478, 0, 0], ["Al", "8j", 0.2822, 0.5, 0]]}}, "notes_on_the_results": {"notes": ["The relaxed crystal is itself among the listed phases, one from the Materials Project, and the Materials Project or the COD lists a sample in its space group.", "No lower state came from starting with parallel spins."]}, "run_times": {"relaxation_and_ground_state": ["The learned potential PET-OMat, first guess at the structure, which DFT may not use (13 atoms): 12 s on 4 vCPUs (AMD EPYC).", "Our DFT code, r²SCAN single point, 5 runs (13 atoms): from 6 s (160 k-points, light settings) to 15 s (500 k-points) on 4 vCPUs (AMD EPYC), summing to 55 s.", "Our DFT code, r²SCAN relaxation, 2 runs (13 atoms): 8 s (180 k-points, 5 steps) and 9 s (500 k-points, 4 steps) on 16 vCPUs (AMD EPYC).", "Our DFT code, r²SCAN single point with band energies (13 atoms, 256 k-points, bands at 140 k-points): 7 s on 16 vCPUs (AMD EPYC).", "Together these used 11 vCPU-minutes."]}}